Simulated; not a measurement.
{"formula": "Mn2AsPO7", "space_group": "Cm", "property": "magnetocrystalline anisotropy and orbital moments", "method": {"name": "r²SCAN with spin–orbit coupling, in the projected form, by second variation, without the spins' canting", "program": "dft", "known_error": "On insulators with first-row d³ or high-spin d⁵ ions in our tests, it missed the measured anisotropy by up to 0.35 meV per magnetic atom. On eight of those in the DFT code, second variation missed by up to 0.13 meV, which was half of that crystal's measured value, and gave the wrong sign for one with a tiny anisotropy. r²SCAN has no unique form for spins that can tilt. On 60 random magnets with small cells, in the DFT code but with older PAW data and coarser k-meshes, the spin–orbit part in its multicollinear form, which we trust less, differed from the projected form's by a median of 21%, and had the other sign for 6."}, "notes": ["In the calculated order, spins are opposed in all of the Mn–Mn pairs at 3.35 Å and in none at 3.48 Å. The real crystal's pattern can be another.", "The anisotropy is for 0 K, and includes the dipolar energy.", "An element's sites are numbered as they come in the structure.", "The remaining notes are on the crystal's structure and ground state.", "In our tests on oxides of divalent Mn or Ni, the gap in r²SCAN with a U was mostly too narrow, by up to 1.8 eV.", "r²SCAN+U can choose the wrong magnetic order, or give one to a crystal that really has none."], "values": {"anisotropy_constant_MJ_per_m3": 0.13, "anisotropy_energy_meV_per_magnetic_atom": 0.053, "easy_axis": "[1 0 0.31]", "hard_axis": "b", "direction_is_clear_of_the_known_error": false}, "structure": {"cell": {"a": 6.672, "b": 8.681, "c": 4.696, "beta": 102.37}, "sites": [["Mn", "4b", 0, 0.1928, 0], ["As", "2a", 0.2756, 0, 0.5939], ["P", "2a", 0.7252, 0, 0.4122], ["O", "2a", 0.131, 0, 0.2576], ["O", "2a", 0.5264, 0, 0.5435], ["O", "2a", 0.8972, 0, 0.6876], ["O", "4b", 0.2263, 0.3546, 0.2288], ["O", "4b", 0.265, 0.162, 0.7825]], "relaxed_in": "r²SCAN+U (U = 1.7 eV on Mn)", "starting_structure": "a calculated one from the Open Quantum Materials Database"}, "ground_state": {"method": "r²SCAN+U", "program": "dft", "energy_above_hull_meV_per_atom": 5, "magnetic_order": "antiferromagnetic"}, "notes_on_the_results": {"notes": ["Spin–orbit coupling is added to the collinear state by second variation. In r²SCAN the spin moments within atomic spheres are Mn ±4.19, O4 ±0.04, O5 ±0.04 μB. This calculation leaves out the U, so its moments and gap differ from the ground state's. Without spin–orbit coupling, and on a rough k-mesh, the gap is about 2.6 eV.", "The easiest direction comes out as [1 0 0.31]. Spins along c cost 0.053 meV per magnetic atom more, and along b, the hardest, 0.161. The barrier between the first two is K = 0.129 MJ/m³. In our tests on insulators semilocal functionals have missed by as much as this K, so which direction is easiest is in some doubt.", "In meV per magnetic atom, the energy along c less that along [1 0 0.31] is made of +0.010 from spin–orbit coupling in second variation and +0.044 from the dipolar fields between the atoms (without a sample's shape). Half the change in each element's spin–orbit energy is Mn +0.012, As +0.000, P +0.000, O −0.002. That splits what two elements cause together equally between them, and would add up to the first part if second order were exact.", "Orbital moments projected on orthogonalised (Löwdin) atomic orbitals are all under 0.002 μB.", "The dipolar part is summed over the spin density of the run without spin–orbit coupling. It leaves out each atom's field on itself, taking an atom to be all the points that lie nearest to it. With touching spheres as the atoms, it would be +0.032 meV per magnetic atom, in place of +0.044.", "In its projected form, r²SCAN sees the spin density only along the direction that is being tested, so a tilt of the spins away from that direction has no exchange field. Symmetry lets the spins cant when they lie along some of these directions. The projected form leaves out the energy of that canting, which can exceed the whole anisotropy, and reverse its sign. Second variation in the multicollinear form, which includes canting but can also give an ion a false anisotropy, above all one of spin ½, would make the whole energy along c less that along [1 0 0.31] +0.059 meV per magnetic atom, in place of +0.053.", "The finest k-mesh has 320 points, with a smearing of 0.05 eV. The directions are compared by their free energies at that smearing. The PAW data and the cutoff, of 594 eV, are the defaults of the DFT code."]}, "run_times": {"this_property": ["r²SCAN single point (22 atoms, 40 k-points, spin-polarised): 44 s on 4 vCPUs (Intel Xeon).", "NumPy and SciPy, dipolar sum over the spin density: 20 s on 4 vCPUs (Intel Xeon).", "r²SCAN single point with force-theorem magnetic anisotropy, continued from the converged state, 3 runs (22 atoms, 40 k-points, spin-polarised): from 2.7 min to 12 min (320-point k-mesh for the non-self-consistent bands) on 4 vCPUs (Intel Xeon), summing to 25 min.", "Together these used 1.7 vCPU-hours."]}}